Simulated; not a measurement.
{"formula": "Ba2AuN", "space_group": "R-3m", "property": "relaxed structure and formation energy", "method": {"name": "r²SCAN+rVV10", "program": "our DFT code", "known_error": "On compounds with a large volume per atom in our tests, it missed measured formation enthalpies by 0.06 eV per atom and volumes by 1.7% on average. Its competing phases and elements may have used one too. Put on one zero, their energies agreed within 0.13 meV per atom in nine of ten, but about one magnetic run in fifty ended in another state."}, "notes": ["A learned potential took the relaxation's first steps, and DFT finished it. No distortion of lower symmetry was looked for, except any that an order of spins or orbitals brings, so the crystal may be unstable against one.", "The values with spin–orbit coupling rest on a further run, with no atom moved. All the others leave it out. In our tests on six compounds, our DFT code and VASP differed by 0.01 eV per atom on average in the coupling's effect on the formation energy.", "The hull is built from a list of measured and predicted phases of these elements, in the same method. Most of those were relaxed by a learned potential and then loosely by DFT, which in a few left the potential's cell as it was.", "In our tests the cohesive energies of 22 transition metals missed by 0.4 eV per atom on average, and a compound carries its elements' errors in proportion.", "The formation energy is relative to bcc Ba, fcc Au and N₂ molecules."], "caution": "Some of these results are doubtful; see the notes after them.", "structure": {"cell": {"a": 4.027, "c": 23.524}, "sites": [["Ba", "6c", 0, 0, 0.23], ["Au", "3a", 0, 0, 0], ["N", "3b", 0, 0, 0.5]], "relaxed_in": "r²SCAN+rVV10", "before_relaxation": {"source": "a calculated one from the Alexandria database", "space_group": "R-3m", "cell": {"a": 4.125, "c": 23.987}, "sites": [["Ba", "6c", 0, 0, 0.2294], ["Au", "3a", 0, 0, 0], ["N", "3b", 0, 0, 0.5]]}}, "values": {"formation_energy_eV_per_atom": -0.694, "energy_above_hull_meV_per_atom": 39, "cohesive_energy_eV_per_atom": 3.96, "band_gap_eV": 0.67, "gap_is_direct": false, "least_direct_gap_eV": 0.7, "density_g_per_cm3": 7.32, "volume_Å3_per_atom": 27.54, "magnetic_order": "none", "formation_energy_with_spin_orbit_eV_per_atom": -0.67, "band_gap_with_spin_orbit_eV": 0.63, "least_direct_gap_with_spin_orbit_eV": 0.64, "dimensions_of_bonding": 3, "is_polar": false, "nearest_neighbours_Å": {"Ba–N": 2.76, "Ba–Au": 3.36}, "neighbours": {"Ba": "3 N at 2.76 Å and 3 Au at 3.36 Å", "Au": "6 Ba at 3.36 Å", "N": "6 Ba at 2.76 Å [NBa₆ octahedron, angles 86 to 94°]"}, "shortest_distances_of_other_pairs_Å": {"Ba–Ba": 3.78}, "lowest_mixture_of_other_formulas": [{"formula": "BaAu", "space_group": "Pnma", "share_of_atoms": 0.5, "formation_energy_eV_per_atom": -0.756, "structure_is_from": "the Materials Project"}, {"formula": "Ba12N7", "space_group": "P2/m", "share_of_atoms": 0.279, "formation_energy_eV_per_atom": -0.672, "structure_is_from": "our own calculations"}, {"formula": "BaN2", "space_group": "C2/c", "share_of_atoms": 0.221, "formation_energy_eV_per_atom": -0.758, "structure_is_from": "the Materials Project"}], "energy_above_that_mixture_meV_per_atom": 39}, "notes_on_the_results": {"notes": ["With a gap as narrow as this crystal's, r²SCAN+rVV10 can put the wrong valley lowest, as it does in Ge.", "Through its 3 N, Ba shares edges with 3 Ba, and corners with 9 Ba (Ba–N–Ba 94 to 180°). That count leaves out Au.", "Another structure of this formula, one built by analogy in space group Cmcm, lies 1 meV per atom above the crystal, which counts as a tie, and its volume is about 3% smaller.", "No moments survive from a start with parallel spins.", "The band gap is indirect, from a point near k = (0.27, 0.27, 1.5) to the zone-boundary point k = (0.5, 0, 0.5). The least direct gap lies at the zone-boundary point k = (0.5, 0, 0.5). Here k is in the reciprocal axes of the conventional cell.", "At its size, the gap in r²SCAN+rVV10 is typically 20 to 40% too narrow, by our tests, and can be under half the real one."]}, "run_times": {"relaxation_and_ground_state": ["The learned potential PET-MAD, first guess at the structure, which DFT may not use (4 atoms): 13 s on 4 vCPUs (AMD EPYC).", "Our DFT code, r²SCAN+rVV10 single point, 3 runs (4 atoms): from 7 s (108 k-points) to 11 s (392 k-points) on 4 vCPUs (AMD EPYC), summing to 28 s.", "Our DFT code, r²SCAN+rVV10 relaxation (4 atoms, 100 k-points, 5 steps): 12 s on 4 vCPUs (AMD EPYC).", "Our DFT code, r²SCAN+rVV10 single point with band energies, 3 runs (4 atoms, 242 k-points): from 9 s (bands at 37 k-points) to 15 s (bands at 150 k-points) on 4 vCPUs (AMD EPYC), summing to 33 s.", "Our DFT code, r²SCAN+rVV10+SOC single point with band energies (4 atoms, 108 k-points, bands at 9 k-points): 12 s on 4 vCPUs (AMD EPYC).", "Together these used 6.5 vCPU-minutes."]}}